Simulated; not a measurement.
{"formula": "La3NSe3", "space_group": "P2_1/c", "property": "orbital make-up of the electronic states", "method": {"name": "r²SCAN+rVV10, with Löwdin's projections of the states", "program": "our DFT code", "known_error": "In our tests on 61 crystals, our DFT code and VASP agreed within 0.05 eV on a centre and 1 point on a share nine times in ten, but another choice of orbitals often changes a share by 10 to 60% of itself, and typically moves a centre by 0.1 eV, or by 0.3 for an early metal's d and 0.7 for a metal's p."}, "notes": ["Our DFT code projects the states on free atoms' orbitals, made orthogonal by Löwdin's method, and our own script averages over energy, so counts and shares are approximate.", "A shell's centre is the mean energy of the middle 80% of its filled states, over all its element's atoms, and its marks are the means around their 10% and 90% points. Its count includes its share of the bonds, so a formally empty shell has one too.", "What a shell has below the lowest energy that is counted, as in the 2s bands of N, O and F, is left out, so its count can be short.", "Energies are from the valence-band top, and states are counted down to −12 eV. A shell may have gaps between its marks, so its centre is a mean and needn't be a level. Weight in a distant band can pull a mark far out, and the centre too.", "The shares of the highest filled and the lowest empty state are means over any states that are degenerate with them. Those within 0.3 eV can differ, since a flatter band nearby can outweigh that state.", "The rest of the states lies in shells that aren't named, such as most elements' outer s, or in no orbital, as between the atoms. Most metals' empty p shells aren't projected on, so their neighbours' counts and shares take in part of that weight.", "The d shell of La is wide enough to take in part of the neighbours' states, so its weight in the filled states can be too high.", "The f shell of La is empty in the free atom, so its count is mixed in from other states, and its weight in the filled states depends much on the projection.", "r²SCAN puts the empty f levels of La too low, so their share of the lowest empty states can be too high.", "These states are calculated without spin–orbit coupling, which would split Se 4p.", "The remaining notes are on the crystal's structure and ground state.", "The gap in r²SCAN+rVV10 is typically 20 to 30% too narrow, by our tests."], "caution": "The crystal's structure or ground state is in some doubt; see the notes after the results.", "structure": {"cell": {"a": 7.591, "b": 13.083, "c": 9.233, "beta": 126.14}, "sites": [["La", "4e", 0.1849, 0.0726, 0.2509], ["La", "4e", 0.1976, 0.0816, 0.6726], ["La", "4e", 0.269, 0.7128, 0.2726], ["N", "4e", 0.0302, 0.571, 0.1503], ["Se", "4e", 0.2207, 0.2105, 0.9718], ["Se", "4e", 0.2972, 0.5985, 0.5821], ["Se", "4e", 0.332, 0.6089, 0.0131]], "relaxed_in": "r²SCAN+rVV10", "starting_structure": "a calculated one from the Alexandria database"}, "values": {"filled_shells": {"La 5d": {"electrons_per_atom": 1.7, "centre_eV": -2.6, "lower_mark_eV": -9.8, "upper_mark_eV": -0.7}, "La 4f": {"electrons_per_atom": 0.2, "centre_eV": -1.17, "lower_mark_eV": -4.7, "upper_mark_eV": -0.2}, "N 2p": {"electrons_per_atom": 3.8, "centre_eV": -1.22, "lower_mark_eV": -2.7, "upper_mark_eV": -0.2}, "Se 4p": {"electrons_per_atom": 4.6, "centre_eV": -1.81, "lower_mark_eV": -2.9, "upper_mark_eV": -0.6}}, "shares_within_0.3_eV_of_the_valence_band_top_percent": {"Se 4p": 45, "N 2p": 34, "La 5d": 10, "La 4f": 7, "the rest": 4}, "shares_within_0.3_eV_of_the_conduction_band_bottom_percent": {"La 5d": 83, "La 4f": 6, "Se 4p": 5, "N 2p": 1, "the rest": 6}, "shares_of_the_highest_filled_state_percent": {"Se 4p": 59, "N 2p": 25, "La 5d": 7, "La 4f": 5, "the rest": 3}, "shares_of_the_lowest_empty_state_percent": {"La 5d": 86, "Se 4p": 5, "La 4f": 4, "the rest": 6}}, "ground_state": {"method": "r²SCAN+rVV10", "program": "our DFT code", "energy_above_hull_meV_per_atom": 23, "magnetic_order": "none"}, "notes_on_the_results": {"notes": ["The remaining notes are on the crystal's structure and ground state.", "The crystal lies 23 meV per atom above another structure of this formula, one built by analogy with a form of Pr₃NSe₃, in space group Pnma."]}, "run_times": {"this_property": ["Our DFT code, r²SCAN+rVV10 single point with density of states (28 atoms, 48 k-points, 320-point k-mesh for the density of states): 4.5 min on 16 vCPUs (Intel Xeon)."]}}